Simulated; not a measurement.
{"formula": "CaYMg2", "space_group": "P4/mmm", "property": "plasma frequency and Fermi velocity", "method": {"name": "r²SCAN", "program": "The DFT code and BoltzTraP2 26.3.1", "known_error": "In our tests on 28 metals, its plasma frequencies missed the measured ones by 13% in the median and were mostly too high, most of all in the magnets Fe and FeSn, at 1.7 and 2.6 times the measured."}, "notes": ["BoltzTraP2 interpolated the bands from 405 irreducible k-points. The sums over the Fermi surface are at 300 K, without spin–orbit coupling. The plasma frequency is Drude's, unscreened. All electrons are taken to have one mean free path λ, which isn't calculated. Correlations that make electrons heavier are left out.", "These are the figures of the magnetic order that is given, and can change much with that order."], "caution": "The crystal's structure or ground state is in some doubt; see the notes after the results.", "structure": {"cell": {"a": 3.894, "c": 7.761}, "sites": [["Ca", "1a", 0, 0, 0], ["Y", "1b", 0, 0, 0.5], ["Mg", "2h", 0.5, 0.5, 0.2648]], "relaxed_in": "r²SCAN", "starting_structure": "a calculated one from the Alexandria database"}, "values": {"plasma_frequency_eV": 4.16, "rms_fermi_velocity_1e5_m_per_s": 5.37, "resistivity_times_mean_free_path_1e-16_ohm_m2": 15.8, "lowest_plasma_frequency_eV": 3.68, "highest_plasma_frequency_eV": 4.38, "resistivity_times_mean_free_path_along_best_axis_1e-16_ohm_m2": 14.6, "resistivity_times_mean_free_path_along_worst_axis_1e-16_ohm_m2": 19.1, "spin_polarisation_of_current_percent": -13}, "ground_state": {"method": "r²SCAN", "program": "dft", "energy_above_hull_meV_per_atom": 13, "magnetic_order": "ferromagnetic", "kind_of_order_is_decided_in_this_method": false}, "notes_on_the_results": {"notes": ["The plasma frequency is 4.38 eV in the ab plane and 3.68 along c, with a root mean square of 4.16.", "The resistivity times λ is 14.6 × 10⁻¹⁶ Ω m² in the ab plane and 19.1 along c, with a harmonic mean of 15.8.", "The mean plasma frequency is 2.74 eV for the majority spin and 3.13 eV for the minority spin, which add in squares. In these sums the two spins have 0.29 and 0.39 states per eV and atom, with root-mean-square velocities of 5.40 and 5.34 × 10⁵ m/s. With one relaxation time, the current's spin polarisation is 13%, in favour of the minority spin.", "The remaining notes are on the crystal's structure and ground state.", "The magnetic order is undecided, since the lowest states are too close to rank with confidence. DFT often gives a metal weak moments that the real one lacks, so this one's may not be real."]}, "run_times": {"this_property": ["r²SCAN single point with band energies, 5 runs (4 atoms, 1,728 k-points, spin-polarised): from 11 s (bands at 72 k-points) to 15 s (bands at 320 k-points) on 16 vCPUs (AMD EPYC), summing to 64 s.", "BoltzTraP2, band interpolation and Boltzmann transport, 3 runs (4 atoms, 10 bands): from 9 s (405 irreducible k-points) to 10 s (175 irreducible k-points) on 4 vCPUs (AMD EPYC), summing to 29 s.", "Together these used 19 vCPU-minutes."]}}